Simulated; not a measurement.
{"formula": "TbHo3S6", "space_group": "P2_1/m", "property": "point defect", "of": {"defect": "Cl on S's site", "site": ["S", "2e", 0.8077, 0.25, 0.2509]}, "method": {"name": "HSE06 supercell at one k-point, with the atoms held where r²SCAN left them after a search in PBEsol, and corrected for its size", "program": "VASP 6.6.1, with our DFT code for the band gap and the permittivities, and pydefect 0.10.1 for the correction"}, "notes": ["Only the nearest neighbours are listed, so longer bonds may be left out.", "A shallow level's depth isn't the hybrid's own, since the model takes its mass and permittivity from the study in r²SCAN.", "The remaining notes are on the crystal's structure and ground state.", "Tb and Ho are calculated as trivalent, with their 4f electrons held in the core, so those moments and levels are left out. Their PAW files are pslibrary's, regenerated with an added f projector that was set by agreement with VASP.", "The gap in r²SCAN is typically 20 to 30% too narrow, by our tests."], "caution": "Some of these results are doubtful; see the notes after them.", "structure": {"cell": {"a": 10.966, "b": 3.925, "c": 11.233, "beta": 108.77}, "sites": [["Tb", "2e", 0.0452, 0.25, 0.1913], ["Ho", "2e", 0.1611, 0.25, 0.5843], ["Ho", "2e", 0.4343, 0.25, 0.3317], ["Ho", "2e", 0.682, 0.25, 0.0032], ["S", "2e", 0.1122, 0.25, 0.9626], ["S", "2e", 0.3973, 0.25, 0.5623], ["S", "2e", 0.4774, 0.25, 0.1127], ["S", "2e", 0.7433, 0.25, 0.7757], ["S", "2e", 0.8077, 0.25, 0.2509], ["S", "2e", 0.9184, 0.25, 0.5975]], "relaxed_in": "r²SCAN", "starting_structure": "a calculated one from the Alexandria database"}, "values": {"host_band_gap_eV": 1.9, "stable_charges": [1, 0], "transition_levels": [{"charges": "+1/0", "above_valence_band_eV": 1.86, "below_conduction_band_eV": 0.04, "kind": "shallow donor"}]}, "ground_state": {"method": "r²SCAN", "program": "our DFT code", "energy_above_hull_meV_per_atom": 3, "magnetic_order_without_4f_moments": "none"}, "notes_on_the_results": {"notes": ["Charges from +1 to −1 were calculated, in a supercell of 60 atoms whose images lie 11.0 Å apart. There, at one mean-value k-point, away from Γ, VASP relaxed twelve defect structures with PBEsol, and then, with r²SCAN, the best at each charge that the defect held. A relaxation stops, often at its first step in the second functional, once it is predicted to gain under 4 meV more in the first or 8 meV in the second, and that gain is counted. One that runs out of steps may have up to 50 meV left. The size correction (after Kumagai and Oba) uses a static permittivity of 14.6 to 17.7 by axis. Of three sites it is on the one that is lowest at a charge of +1, by 0.06 and 0.18 eV in PBEsol. Its other charges were started only there, and on another site its levels may differ. Of the six sites that S has, only three were calculated.", "VASP then ran HSE06 on two of the defect's structures and on the perfect cell, with the atoms held. Those are the states that were stable in r²SCAN or might become so, and the hybrid hasn't tested any other charge. The valence-band top is the perfect cell's highest level, moved by r²SCAN's step from its k-point to the true top, and the gap of 1.9 eV is HSE06's by our DFT code. The 4f electrons of Tb and Ho are held in the core, so any band edge, level or trapping that they would bring is left out.", "As the Fermi level rises through the gap, the defect's charge goes from +1 to 0. (+1/0) is shallow: no deeper state of its electron was found, and a hydrogen-like model with a calculated band mass of 0.72 free-electron masses binds it by roughly 0.038 eV. No negative state was found to be stable in the gap.", "Counting from the valence-band top, the study from r²SCAN's energies, in the same gap, has (+1/0) shallow, about 0.038 eV from the conduction-band bottom by a hydrogen-like model.", "At a charge of +1, it has 3 Ho at 2.75 to 2.79 Å and 1 Tb at 3.07 Å, where S had 3 Ho at 2.64 to 2.68 Å and 1 Tb at 2.89 Å.", "In HSE06 some of the charge is in a band at a charge of 0, so that state is left out.", "At a charge of −1 the extra electrons spread widely from each of the search's usual starting structures that settled in PBEsol, whose conduction band lies too low. So four distorted starting structures were relaxed again at a k-point where that band lies 0.58 eV higher. None gave a settled structure with those electrons localised in the gap. A DX centre isn't ruled out.", "These further numbers aren't settled. A state at a charge of 0 isn't counted, since some of the charge is in a band. If it is counted, then by HSE06's own states, at +1 and 0, (+1/0) lies 0.06 eV inside the conduction band. The energy of so spread an electron depends on the cell. At its one k-point, the perfect crystal's lowest empty level lies 0.32 eV above the conduction-band bottom, and the electron gains up to 0.10 eV by exchange with itself."], "on_the_method": {"known_error": "Twenty donors' levels were 0.13 eV from measured ones on average, but the eight deeper than 0.1 eV were 0.3 off and the worst 1.2."}}, "run_times": {"this_property": ["Our DFT code, r²SCAN single point (20 atoms, 24 k-points): 16 s on 4 vCPUs (Intel Xeon).", "Our DFT code, HSE06 single point (20 atoms, 48 k-points): 2.0 min on 32 vCPUs (Intel Xeon).", "Our DFT code, r²SCAN single point with band energies (20 atoms, 48 k-points, bands at 4 k-points): 31 s on 4 vCPUs (Intel Xeon).", "Our DFT code, r²SCAN DFPT Γ-point phonons, permittivity and Born charges with their ground state (20 atoms, 48 k-points, 336-point k-mesh for the field's response in a reduced basis): 26 min on 16 vCPUs (Intel Xeon).", "pydefect, finite-size charge corrections, 12 runs: 2 to 3 s each on 4 vCPUs (AMD EPYC), summing to 25 s.", "Its runs, timed or not, include those on the perfect crystal, and the semilocal search for the defect's structures."]}}